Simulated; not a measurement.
{"formula": "Ti3O3N2", "space_group": "Cmcm", "property": "quasiparticle band gap", "method": {"name": "G₀W₀ from r²SCAN with the DFT code's correction for the incomplete basis, without phonons or spin–orbit coupling", "program": "The DFT code, with the basis correction from", "known_error": "In our tests on 28 compounds of Ti, V or Cr, G₀W₀ from r²SCAN with the basis correction and the self-energy's diagonal alone missed 9 measured band gaps by 0.3 eV on average (by 6% in the median) and by 0.9 at worst, and was too wide in 7 and too narrow in 2. It lay from 0.27 eV below to 2.61 eV above the 19 measured optical gaps, which excitons can lower, and differed from them by 32% in the median. Spin–orbit coupling was included in 24 of those tests."}, "notes": ["Coordinates of k are in the reciprocal axes of the conventional cell."], "values": {"band_gap_eV": 2.55, "gap_type": "indirect", "valence_top_at": "Γ", "conduction_bottom_at": "zone-boundary point k = (0, 1, 0)", "least_direct_gap_eV": 2.67, "least_direct_gap_at": "Γ", "numerical_error_eV": 0.25, "quasiparticle_weight_at_valence_top": 0.74, "quasiparticle_weight_at_conduction_bottom": 0.73, "gap_between_the_same_states_in_r²SCAN_eV": 1.86, "gap_between_the_same_states_with_bare_exchange_eV": 12.0}, "structure": {"cell": {"a": 3.814, "b": 9.749, "c": 9.833}, "sites": [["Ti", "4c", 0, 0.1992, 0.25], ["Ti", "8f", 0, 0.1433, 0.5528], ["O", "4c", 0, 0.7511, 0.25], ["O", "8f", 0, 0.0449, 0.118], ["N", "8f", 0, 0.3071, 0.0772]], "relaxed_in": "r²SCAN", "starting_structure": "a calculated one from the Materials Project"}, "ground_state": {"method": "r²SCAN", "program": "dft", "energy_above_hull_meV_per_atom": 14, "band_gap_eV": 1.86, "magnetic_order": "none"}, "notes_on_the_results": {"notes": ["On 24 k-points, with the screening and the empty bands cut off at 100 eV, G₀W₀'s gap is an unconverged 2.65 eV between the final edge states. Extrapolating the mesh, from 12 and 24 points, changes that by −0.01 eV. The DFT code's own correction for the incomplete basis, taken from two further runs on that finer mesh, one without it and one with it and with the program's own choice of bands and screening cutoff, changes it by −0.09 eV. The numerical error is about ±0.25 eV, mostly from the basis. The basis's share of that error isn't measured for this crystal, but is taken as 40% of the correction, and at least 0.25 eV.", "The compact d levels of Ti converge very slowly with the basis in GW, so where they form a band edge, the gap rests on the DFT code's correction for that basis, and may be off by a few tenths of an eV. Its accuracy isn't established for Ti, where the error may be larger.", "As is usual, this G₀W₀ takes only the self-energy's diagonal, and linearises the quasiparticle equation. The weights Z are from the runs without the basis correction.", "The DFT code gives the quasiparticle levels and their correction for the basis, and our own scripts extrapolate them in k-points and interpolate them onto a denser mesh of k-points."]}, "run_times": {"this_property": ["G₀W₀@r²SCAN quasiparticle energies with their ground state, 2 runs (16 atoms, 479 bands, 100 eV screening cutoff): 17 s (12 k-points) and 35 s (24 k-points) on 4 vCPUs (AMD EPYC).", "r²SCAN single point with band energies (16 atoms, 48 k-points, bands at 9 k-points): 10 s on 4 vCPUs (AMD EPYC).", "G₀W₀@r²SCAN quasiparticle energies without the basis correction, with their ground state (16 atoms, 24 k-points, 479 bands, 100 eV screening cutoff): 30 s on 4 vCPUs (Intel Xeon).", "G₀W₀@r²SCAN quasiparticle energies with the basis correction, with their ground state (16 atoms, 24 k-points, 327 bands, 101 eV screening cutoff): 34 s on 4 vCPUs (Intel Xeon).", "Together these used 8.4 vCPU-minutes."]}}